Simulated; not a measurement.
{"material": "Pb(111) on B-ended NbB₂(0001) (aluminium diboride structure)", "family": "metal films on borides", "design": {"metal": "Pb(111)", "substrate": "NbB2(0001):B"}, "interface": "Pb(111) on B-ended NbB₂(0001) (aluminium diboride structure)", "metal_structure": "fcc", "model": "A clean film on a clean face, at 0 K. It is strained to a common cell with at least six of its atoms to a layer, and never to a smaller one or a multiple of that, even where the two lattices match, so it usually meets the face at many different sites. The work of adhesion is the work to part them, or twice the metal's surface energy if that is less. The contact angle follows from it by the Young–Dupré equation.", "method": "r²SCAN+rVV10 with PAW at 450 eV, in the DFT code. The learned potential PET-MAD searched for the face's reconstruction and the film's placing, and DFT relaxed the lowest that it found, with the ceramic's lower half held and the film's outer layers rigid. There is no dipole correction. Each material's crystal and surface energy, and an insulator's band edges, were calculated once beforehand, and aren't among this design's timed runs.", "check_against_measurements": {"summary": "The work of adhesion was compared with published wetting, mostly read at second hand (Samsonov 1973, Passerone 2006 and 2007, and others). Nearly all is of liquid drops, whose works were divided by 0.78, the median ratio of the liquids' measured tensions to the calculated surface energies. On 18 pairs, changes were 1.21 J/m² off, against 1.36 for predicting none. All 18 were calculated to wet fully, though 13 were measured at over 90°, perhaps on oxidised faces. Each value is then twice the metal's surface energy, whatever the substrate. With one disputed pair, Cu on TiB₂, the method is no better than predicting no change. The height is unchecked. Those pairs are all on TiB₂, ZrB₂ and HfB₂, so the other borides are unchecked, as are films of Sb, Bi and compounds.", "properties": {"work of adhesion": {"bar": "missed, with an error in a change of 1.21 J/m² where at most 0.45 was allowed, and 55% of signs right where 80% were needed", "least_change_taken_as_resolved": "1.3 J/m²"}}}, "work_of_adhesion_J_per_m2": 0.93, "work_to_part_J_per_m2": 1.49, "work_to_part_before_sides_relax_J_per_m2": 1.7, "work_to_part_by_PET_MAD_J_per_m2": 0.92, "given_back_as_sides_relax_J_per_m2": {"film": 0.19, "ceramic": 0.02}, "contact_angle_degrees": 0, "metal_surface_energy_J_per_m2": 0.47, "ceramic_surface_energy_mean_of_both_faces_J_per_m2": 3.32, "first_layer_above_highest_ceramic_atom_angstrom": 2.49, "first_layer_to_nearest_ceramic_atom": {"Pb–B": {"least_angstrom": 2.61, "mean_angstrom": 2.64, "film_atoms": 7, "film_atoms_near_the_least": 7, "near_means_within_angstrom": 0.35}, "Pb–Nb": {"least_angstrom": 3.82, "mean_angstrom": 4.35, "film_atoms": 7, "film_atoms_near_the_least": 1, "near_means_within_angstrom": 0.35}}, "in_the_top_angstrom_of_a_cell_of_the_bare_face": "2 B", "area_angstrom2": 74.9, "film_principal_strains": [0.0034, 0.0034], "angle_as_laid_between_film_shortest_in_plane_bond_and_face_shortest_repeat_degrees": 19.1, "k_mesh": [3, 3, 1], "structure_relaxed_by_PET_MAD": {"cell_angstrom": [[9.299, 0.0, 0.0], [4.65, 8.053, 0.0], [0.0, 0.0, 30.55]], "elements": ["B", "B", "B", "B", "B", "B", "B", "B", "B", "B", "B", "B", "B", "B", "B", "B", "B", "B", "Nb", "Nb", "Nb", "Nb", "Nb", "Nb", "Nb", "Nb", "Nb", "B", "B", "B", "B", "B", "B", "B", "B", "B", "B", "B", "B", "B", "B", "B", "B", "B", "B", "Nb", "Nb", "Nb", "Nb", "Nb", "Nb", "Nb", "Nb", "Nb", "B", "B", "B", "B", "B", "B", "B", "B", "B", "B", "B", "B", "B", "B", "B", "B", "B", "B", "Nb", "Nb", "Nb", "Nb", "Nb", "Nb", "Nb", "Nb", "Nb", "Pb", "Pb", "Pb", "Pb", "Pb", "Pb", "Pb", "Pb", "Pb", "Pb", "Pb", "Pb", "Pb", "Pb", "Pb", "Pb", "Pb", "Pb", "Pb", "Pb", "Pb", "Pb", "Pb", "Pb", "Pb", "Pb", "Pb", "Pb"], "positions_angstrom": [[4.648, 6.267, 13.689], [1.556, 0.899, 13.681], [3.101, 3.58, 13.691], [7.744, 6.269, 13.685], [4.651, 0.89, 13.678], [6.195, 3.58, 13.703], [10.85, 6.262, 13.692], [7.752, 0.891, 13.702], [9.302, 3.584, 13.701], [6.199, 7.167, 13.684], [3.104, 1.789, 13.676], [4.654, 4.474, 13.7], [9.294, 7.157, 13.682], [6.2, 1.79, 13.692], [7.746, 4.475, 13.69], [12.397, 7.164, 13.703], [9.3, 1.793, 13.69], [10.846, 4.47, 13.704], [9.304, -0.0, 12.006], [10.849, 2.681, 12.005], [12.398, 5.369, 12.022], [3.1, 0.001, 11.957], [4.646, 2.683, 12.006], [6.202, 5.372, 12.009], [6.197, 0.002, 12.009], [7.75, 2.684, 12.022], [9.298, 5.373, 12.01], [4.646, 6.263, 10.338], [1.546, 0.898, 10.33], [3.1, 3.582, 10.337], [7.748, 6.259, 10.331], [4.654, 0.896, 10.33], [6.198, 3.58, 10.338], [10.85, 6.262, 10.337], [7.749, 0.895, 10.338], [9.298, 3.58, 10.338], [6.194, 7.156, 10.33], [3.1, 1.794, 10.329], [4.65, 4.474, 10.338], [9.302, 7.155, 10.33], [6.201, 1.79, 10.337], [7.748, 4.472, 10.337], [12.398, 7.159, 10.338], [9.297, 1.791, 10.337], [10.848, 4.474, 10.338], [0.0, 0.0, 8.665], [1.55, 2.684, 8.665], [3.1, 5.369, 8.665], [3.1, 0.0, 8.665], [4.65, 2.684, 8.665], [6.199, 5.369, 8.665], [6.199, 0.0, 8.665], [7.749, 2.684, 8.665], [9.299, 5.369, 8.665], [4.649, 6.264, 6.991], [1.549, 0.895, 6.991], [3.099, 3.579, 6.991], [7.749, 6.264, 6.991], [4.649, 0.895, 6.991], [6.199, 3.579, 6.991], [10.848, 6.264, 6.991], [7.749, 0.895, 6.991], [9.299, 3.579, 6.991], [6.2, 7.159, 6.991], [3.1, 1.79, 6.991], [4.65, 4.474, 6.991], [9.3, 7.159, 6.991], [6.2, 1.79, 6.991], [7.75, 4.474, 6.991], [12.4, 7.159, 6.991], [9.3, 1.79, 6.991], [10.85, 4.474, 6.991], [0.0, 0.0, 5.5], [1.55, 2.685, 5.5], [3.1, 5.369, 5.5], [3.1, 0.0, 5.5], [4.65, 2.685, 5.5], [6.2, 5.369, 5.5], [6.2, 0.0, 5.5], [7.749, 2.685, 5.5], [9.299, 5.369, 5.5], [17.745, 11.619, 16.17], [14.375, 10.414, 16.166], [20.466, 9.319, 16.183], [17.1, 8.103, 15.818], [18.413, 14.945, 16.168], [24.485, 13.87, 16.186], [21.142, 12.642, 16.184], [19.772, 11.182, 19.318], [16.455, 10.027, 19.291], [13.135, 8.882, 19.317], [19.104, 7.735, 19.285], [20.443, 14.636, 19.294], [17.118, 13.484, 19.304], [23.096, 12.336, 19.317], [21.763, 10.813, 22.19], [18.442, 9.663, 22.19], [15.121, 8.512, 22.19], [11.8, 7.362, 22.19], [22.427, 14.265, 22.19], [19.106, 13.114, 22.19], [15.785, 11.964, 22.19], [17.778, 11.58, 25.05], [14.456, 10.43, 25.05], [20.434, 9.279, 25.05], [17.113, 8.129, 25.05], [18.442, 15.032, 25.05], [24.42, 13.881, 25.05], [21.099, 12.731, 25.05]]}, "structure_relaxed_by_DFT": {"cell_angstrom": [[9.299, 0.0, 0.0], [4.65, 8.053, 0.0], [0.0, 0.0, 30.55]], "elements": ["B", "B", "B", "B", "B", "B", "B", "B", "B", "B", "B", "B", "B", "B", "B", "B", "B", "B", "Nb", "Nb", "Nb", "Nb", "Nb", "Nb", "Nb", "Nb", "Nb", "B", "B", "B", "B", "B", "B", "B", "B", "B", "B", "B", "B", "B", "B", "B", "B", "B", "B", "Nb", "Nb", "Nb", "Nb", "Nb", "Nb", "Nb", "Nb", "Nb", "B", "B", "B", "B", "B", "B", "B", "B", "B", "B", "B", "B", "B", "B", "B", "B", "B", "B", "Nb", "Nb", "Nb", "Nb", "Nb", "Nb", "Nb", "Nb", "Nb", "Pb", "Pb", "Pb", "Pb", "Pb", "Pb", "Pb", "Pb", "Pb", "Pb", "Pb", "Pb", "Pb", "Pb", "Pb", "Pb", "Pb", "Pb", "Pb", "Pb", "Pb", "Pb", "Pb", "Pb", "Pb", "Pb", "Pb", "Pb"], "positions_angstrom": [[4.653, 6.269, 13.653], [1.561, 0.892, 13.621], [3.101, 3.574, 13.651], [7.746, 6.275, 13.623], [4.643, 0.887, 13.619], [6.193, 3.581, 13.661], [10.844, 6.264, 13.653], [7.751, 0.888, 13.662], [9.306, 3.583, 13.662], [6.208, 7.167, 13.623], [3.103, 1.78, 13.618], [4.655, 4.469, 13.661], [9.288, 7.161, 13.62], [6.197, 1.785, 13.658], [7.745, 4.479, 13.66], [12.4, 7.166, 13.661], [9.306, 1.789, 13.657], [10.844, 4.471, 13.659], [9.303, -0.001, 11.983], [10.849, 2.683, 11.983], [12.399, 5.369, 12.0], [3.1, -0.0, 11.911], [4.647, 2.681, 11.982], [6.2, 5.369, 11.984], [6.199, 0.0, 11.983], [7.749, 2.685, 12.003], [9.297, 5.372, 11.984], [4.646, 6.262, 10.334], [1.545, 0.898, 10.324], [3.1, 3.583, 10.333], [7.748, 6.257, 10.325], [4.655, 0.896, 10.325], [6.2, 3.578, 10.338], [10.851, 6.261, 10.334], [7.75, 0.895, 10.338], [9.298, 3.58, 10.338], [6.193, 7.156, 10.325], [3.1, 1.795, 10.324], [4.65, 4.475, 10.338], [9.304, 7.154, 10.325], [6.203, 1.79, 10.333], [7.748, 4.47, 10.334], [12.398, 7.158, 10.338], [9.296, 1.792, 10.333], [10.849, 4.474, 10.338], [0.0, 0.0, 8.665], [1.55, 2.684, 8.665], [3.1, 5.369, 8.665], [3.1, 0.0, 8.665], [4.65, 2.684, 8.665], [6.199, 5.369, 8.665], [6.199, 0.0, 8.665], [7.749, 2.684, 8.665], [9.299, 5.369, 8.665], [4.649, 6.264, 6.991], [1.549, 0.895, 6.991], [3.099, 3.579, 6.991], [7.749, 6.264, 6.991], [4.649, 0.895, 6.991], [6.199, 3.579, 6.991], [10.848, 6.264, 6.991], [7.749, 0.895, 6.991], [9.299, 3.579, 6.991], [6.2, 7.159, 6.991], [3.1, 1.79, 6.991], [4.65, 4.474, 6.991], [9.3, 7.159, 6.991], [6.2, 1.79, 6.991], [7.75, 4.474, 6.991], [12.4, 7.159, 6.991], [9.3, 1.79, 6.991], [10.85, 4.474, 6.991], [0.0, 0.0, 5.5], [1.55, 2.685, 5.5], [3.1, 5.369, 5.5], [3.1, 0.0, 5.5], [4.65, 2.685, 5.5], [6.2, 5.369, 5.5], [6.2, 0.0, 5.5], [7.749, 2.685, 5.5], [9.299, 5.369, 5.5], [17.619, 11.618, 16.207], [14.26, 10.368, 16.216], [20.452, 9.353, 16.229], [17.068, 8.078, 15.735], [18.384, 14.805, 16.213], [24.52, 13.898, 16.215], [21.148, 12.562, 16.232], [19.767, 11.187, 19.258], [16.439, 10.02, 19.25], [13.124, 8.894, 19.261], [19.082, 7.755, 19.259], [20.446, 14.647, 19.254], [17.107, 13.488, 19.322], [23.08, 12.34, 19.26], [21.767, 10.807, 22.072], [18.446, 9.656, 22.072], [15.124, 8.506, 22.072], [11.803, 7.356, 22.072], [22.431, 14.258, 22.072], [19.11, 13.108, 22.072], [15.789, 11.957, 22.072], [17.781, 11.574, 24.932], [14.46, 10.424, 24.932], [20.438, 9.273, 24.932], [17.117, 8.123, 24.932], [18.446, 15.025, 24.932], [24.424, 13.875, 24.932], [21.102, 12.724, 24.932]]}, "work_of_adhesion_is_capped": "The calculated work to part is larger than the metal's own work of cohesion, so the work of adhesion is the latter. The work to part is the interface's, and a margin of under about 0.1 J/m² doesn't settle which would break first.", "run_times": ["search of a film's placings with PET-MAD (109 atoms): 31 s on 16 vCPUs (AMD EPYC).", "r²SCAN+rVV10 relaxation of a slab, 5 runs (28 to 109 atoms): 28 to 157 s each on 16 vCPUs (AMD EPYC, Intel Xeon)."]}